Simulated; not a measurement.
{"formula": "MnRhTiSe4", "space_group": "Cm", "property": "magnetic moments under pressure", "method": {"name": "r²SCAN, from cells of slightly less and more volume with the shape and atoms relaxed, at 0 K", "program": "dft", "known_error": "In our tests of r²SCAN on three strongly magnetic metals, the net moment's fall with pressure was within 12% of the measured one in two of them, but three times too small in YFe₂, and in 29 crystals whose d ln m/d ln V was 1 or more, another meta-GGA found no magnetic order in half, and typically differed by a factor of two in the rest."}, "notes": ["The remaining notes are on the crystal's structure and ground state.", "Without a U, r²SCAN can turn an insulating sulfide or selenide with moments into a metal, as r²SCAN did GaV₄S₈ in our tests, though most such metals had no gap in HSE06 either.", "r²SCAN can give a metal moments that are too large, or that the real one lacks, and can choose the wrong order."], "structure": {"cell": {"a": 13.627, "b": 3.622, "c": 6.224, "beta": 115.57}, "sites": [["Mn", "2a", 0, 0, 0], ["Rh", "2a", 0.2539, 0, 0.2916], ["Ti", "2a", 0.7456, 0, 0.6854], ["Se", "2a", 0.1146, 0, 0.4598], ["Se", "2a", 0.3567, 0, 0.0163], ["Se", "2a", 0.6402, 0, 0.985], ["Se", "2a", 0.8812, 0, 0.5307]], "relaxed_in": "r²SCAN", "starting_structure": "a calculated one from the Open Quantum Materials Database"}, "values": {"log_moment_slope_with_log_volume": 0.41, "hydrostatic_bulk_modulus_GPa": 67.4}, "ground_state": {"method": "r²SCAN", "program": "dft", "energy_above_hull_meV_per_atom": 39, "magnetic_order": "ferrimagnetic"}, "notes_on_the_results": {"notes": ["With 2% less and more volume (steps of 0.02 in ln V), and the shape and atoms relaxed, in the same magnetic order, the pressure changes by +1.42 and −1.28 GPa, which is a bulk modulus of 67.4 GPa. Each 1% of volume changes a by 0.42%, b by 0.27% and c by 0.32%, and the angles too.", "The integral of the spin density's size, which is 0.73 μB per atom, changes by −0.83% when squeezed and by +0.81% when stretched, so d ln m/d ln V is 0.41. The net moment changes by −0.006 and +0.005 μB per formula unit."]}, "run_times": {"this_property": ["r²SCAN relaxation in a fixed cell, 7 runs (7 atoms, 648 k-points, spin-polarised): from 61 s (3 steps) to 1.7 min (5 steps) on 16 vCPUs (AMD EPYC), summing to 9.7 min."]}}